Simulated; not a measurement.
{"title": "W dissolved in HfN", "series": ["Guests in HfN, between the sites", "Guests in HfN, on the Hf site", "W in conducting nitrides, between the sites", "W in conducting nitrides, on a metal's site"], "method": "Plane-wave PAW DFT in our DFT code, in a neutral periodic cell of the ideal crystal, of fixed size, at 0 K, with no zero-point energy or spin–orbit coupling. The learned potential PET-OMat-S 1.0 proposed starting structures, and gives none of the values. r²SCAN relaxed them with quicker settings: a 2×2×2 k-mesh, a smearing of 0.2 eV, coarser grids, larger cores for a host's late metals, and plane waves that fade out around 390 eV. r²SCAN's energies are single points at those structures, on a 6×6×6 mesh (interpolated from a coarser one) with that cutoff at 510 eV and a search for lower electronic and magnetic states, and are extrapolated from a smearing of 0.1 eV to none. PBEsol, RPBE and optB86b-vdW gave single points on the coarse mesh, with spin only where r²SCAN has moments and with those structures stretched to each one's own lattice, and take r²SCAN's correction for the mesh.", "definitions": "A solution energy is that of putting one guest atom in the crystal, and is positive where that costs energy. The guest comes from body-centred cubic W. A removed host atom goes to a reservoir at either of two limits. Each is where the host meets that pure element (hexagonal close-packed Hf; N₂ gas) or, if that comes first, where the other element's vacancies cost nothing. Each method has its own limits, which are named as in r²SCAN. These are outer bounds, which ignore antisites, the host's other compounds and any that the guest would form. A relaxation volume is by how much the defect would swell a free crystal, from the cell's pressure. The strain energy is roughly what that swelling would take off the solution energy, and hasn't been taken off. A route's highest saddle includes the making of any vacancy, and so is its activation energy in equilibrium, along its easiest direction. Routes and sites that aren't listed aren't compared, and may be lower.", "known_errors": "These solution energies haven't been checked against measurements. Interstitials' barriers in compounds haven't been checked against measurements. In compounds, activation energies were on average 51% off the measured ones, and 9 of 10 were too high. That misses our mark for the values. In tests, a final mesh 1.6 times as dense moved 9 solution energies by 0.03 eV on average (0.9% of their size, and 0.06 eV at most). Cells of twice the size moved 15 solution energies by 0.05 eV on average (1.4% of their size, and 0.19 eV at most). VASP in our DFT code's place moved 9 solution energies by 0.01 eV on average (0.3% of their size, and 0.03 eV at most).", "host": {"name": "HfN", "structure": "rock salt", "space_group": "Fm-3m (225)", "r²SCAN lattice constants, Å": [4.526, 4.526, 4.526], "r²SCAN bulk modulus, GPa": 282, "supercell": "128 sites, at least 12.8 Å from their images", "formation energy, eV per atom": {"r²SCAN": -1.88, "PBEsol": -1.88, "RPBE": -1.46, "optB86b-vdW": -1.88}, "r²SCAN mean Bader charges, e": {"Hf": 2.02, "N": -2.02}, "r²SCAN chemical potentials, in eV from the pure elements'": {"Hf-rich (where N vacancies cost nothing)": {"Hf": -0.43, "N": -3.33}, "N-rich (where Hf vacancies cost nothing)": {"Hf": -1.31, "N": -2.44}}}, "sites": {"on the Hf site": {"solution energy, eV": {"against pure Hf": {"r²SCAN": 3.7, "PBEsol": 3.58, "RPBE": 3.47, "optB86b-vdW": 3.55}, "Hf-rich (where N vacancies cost nothing)": {"r²SCAN": 3.27, "PBEsol": 3.23, "RPBE": 3.1, "optB86b-vdW": 3.23}, "N-rich (where Hf vacancies cost nothing)": {"r²SCAN": 2.39, "PBEsol": 1.34, "RPBE": 2.33, "optB86b-vdW": 1.57}}, "agreement": "r²SCAN, PBEsol, RPBE and optB86b-vdW put its value against pure Hf from 3.47 to 3.70 eV, a spread of 6% of r²SCAN's value.", "in r²SCAN": {"guest's nearest atoms' distances, Å": {"N": [2.29, 2.3, 2.3, 2.3, 2.3, 2.3]}, "guest's Bader charge, e": 1.19, "guest's Bader volume, Å³": 14.2, "guest's moment, μB": 0.0, "relaxation volume, Å³": -2.8, "those distances in the perfect crystal, Å": {"N": [2.26, 2.26, 2.26, 2.26, 2.26, 2.26]}, "guest's distance from the site, Å": 0.01, "largest move of a host atom, Å": 0.05, "strain energy of the fixed cell, eV": 0.0, "atoms around the guest (x y z from it, Å)": "N -2.29 -0.01 0.00; N 0.01 -0.01 -2.30; N 0.02 2.30 0.01; N 0.01 -2.30 0.00; N 0.02 0.00 2.30; N 2.30 0.00 0.01; Hf -2.22 2.23 0.00; Hf -2.22 0.00 -2.23; Hf -2.22 0.00 2.24; Hf -2.22 -2.24 0.01; Hf 0.01 2.23 -2.23; Hf 0.01 -2.24 -2.23; Hf 0.01 2.23 2.24; Hf 0.01 -2.24 2.24; Hf 2.25 0.00 -2.23; Hf 2.25 2.23 0.00; Hf 2.25 -2.24 0.00; Hf 2.25 0.00 2.24"}}, "added, as an interstitial": {"solution energy, eV": {"r²SCAN": 11.55, "PBEsol": 11.69, "RPBE": 10.99, "optB86b-vdW": 11.42}, "agreement": "r²SCAN, PBEsol, RPBE and optB86b-vdW put it from 10.99 to 11.69 eV, a spread of 6% of r²SCAN's value.", "in r²SCAN": {"form": "The guest lies off the sites, 1.15 Å from the nearest. Empty or shared site: Hf (1.1 Å from the guest). An atom of Hf (2.3 Å from the guest) lies off the sites, 2.06 Å from an atom of N.", "guest's nearest atoms' distances, Å": {"N": [2.03, 2.03, 2.04], "Hf": [2.28, 2.58, 2.58, 2.58]}, "guest's Bader charge, e": 0.26, "guest's Bader volume, Å³": 14.8, "guest's moment, μB": 0.0, "relaxation volume, Å³": 27.6, "atoms around the guest (x y z from it, Å)": "N 0.58 -1.86 0.58; N 0.58 0.58 -1.86; N -1.86 0.58 0.58; Hf 1.32 1.32 1.32; Hf -1.76 -1.76 0.69; Hf -1.76 0.69 -1.76; Hf 0.69 -1.76 -1.76; N -1.67 -1.67 -1.67; Hf 2.83 0.64 -1.52; Hf 0.64 2.83 -1.52; Hf 0.64 -1.52 2.83; Hf 2.83 -1.52 0.64; Hf -1.52 0.65 2.83; Hf -1.52 2.83 0.65; N 3.21 0.74 0.74; N 0.74 0.74 3.21; N 0.74 3.21 0.74", "strain energy of the fixed cell, eV": 0.45}}}, "compared": {"Hf-rich (where N vacancies cost nothing)": {"lowest of these sites": {"r²SCAN": "Hf site", "PBEsol": "Hf site", "RPBE": "Hf site", "optB86b-vdW": "Hf site"}, "each route's highest saddle over the guest on its lowest site, eV": {"as an interstitial": {"r²SCAN": 10.11, "PBEsol": 10.26, "RPBE": 9.55, "optB86b-vdW": 9.92}, "by Hf vacancies": {"r²SCAN": 4.96, "PBEsol": 6.19, "RPBE": 4.56, "optB86b-vdW": 5.8}}, "lowest of these routes": {"r²SCAN": "by Hf vacancies", "PBEsol": "by Hf vacancies", "RPBE": "by Hf vacancies", "optB86b-vdW": "by Hf vacancies"}}, "N-rich (where Hf vacancies cost nothing)": {"lowest of these sites": {"r²SCAN": "Hf site", "PBEsol": "Hf site", "RPBE": "Hf site", "optB86b-vdW": "Hf site"}, "each route's highest saddle over the guest on its lowest site, or in a pair with a vacancy where that lies lower, eV": {"as an interstitial": {"r²SCAN": 11.16, "PBEsol": 12.34, "RPBE": 10.5, "optB86b-vdW": 11.76}, "by Hf vacancies": {"r²SCAN": 4.24, "PBEsol": 4.49, "RPBE": 3.98, "optB86b-vdW": 4.32}}, "such a pair's depth under the lowest site, with its vacancy paid for and with no clusters, eV": {"on Hf sites": {"r²SCAN": 0.17, "PBEsol": 0.19, "RPBE": 0.18, "optB86b-vdW": 0.18}}, "lowest of these routes": {"r²SCAN": "by Hf vacancies", "PBEsol": "by Hf vacancies", "RPBE": "by Hf vacancies", "optB86b-vdW": "by Hf vacancies"}}}, "run_times": ["r²SCAN relaxation of the perfect supercell, in our DFT code (128 atoms): 129 s on 16 vCPUs (AMD EPYC).", "r²SCAN single points at the full cutoff, on the fine mesh with a search for lower electronic states, and on the coarse mesh, in our DFT code, 3 runs (128 to 129 atoms): 49 to 61 s each on one H100.", "single points in PBEsol, RPBE, optB86b-vdW, in our DFT code, 3 runs (128 to 129 atoms): 206 to 822 s each on 8 vCPUs (AMD EPYC).", "relaxations of a reference crystal or molecule in each functional, in our DFT code, 8 runs (1 to 2 atoms): 8 to 22 s each on 8 vCPUs (AMD EPYC).", "a search for single sites' forms with the learned potential PET-OMat-S 1.0, which only proposes structures (128 atoms): 110 s on 4 vCPUs (AMD EPYC).", "r²SCAN relaxations of one site, in our DFT code (128 atoms): 389 s on 8 vCPUs (AMD EPYC).", "r²SCAN single points at the full cutoff, on the fine mesh with a search for lower electronic states, and on the coarse mesh, in our DFT code (128 atoms): 2,078 s on 32 vCPUs (Intel Xeon).", "a search for forms and paths with the learned potential PET-OMat-S 1.0, which only proposes structures (129 atoms): 645 s on 8 vCPUs (Intel Xeon).", "a stretch of the search for the lowest path, which is many r²SCAN relaxations and elastic bands, in our DFT code, 3 runs (129 atoms): 1,591 to 4,519 s each on 16 vCPUs (AMD EPYC).", "single points in HSE06, in our DFT code (129 atoms): 89 s on one H200."]}